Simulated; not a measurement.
{"formula": "Fr2MgSe2", "space_group": "Ibam", "property": "refractive index and optical absorption", "method": {"name": "r²SCAN+rVV10 by independent particles, moved to HSE06's gap, without excitons, local fields, phonons or spin–orbit coupling", "program": "dft", "known_error": "In our tests on 54 crystals with direct gaps over 1.2 eV, it missed the refractive index measured below the gap by 3% on average, while Abbe numbers were about a quarter too high, and absorption near the edge was often only half the measured."}, "notes": ["The onsets share the error of HSE06's gap. In our tests on 150 semiconductors to which it gave 1 to 4 eV, HSE06 missed the measured gap by 0.3 eV on average, and was up to about 1 eV too narrow in ionic ones.", "The remaining notes are on the crystal's structure and ground state.", "Nearly all the compounds of Fr from which the hull is built are copies of like elements' compounds, so a missing competing phase is likelier than usual.", "The gap in r²SCAN+rVV10 is typically 20 to 30% too narrow, by our tests."], "caution": "Some of these results are doubtful; see the notes after them.", "structure": {"cell": {"a": 7.675, "b": 14.605, "c": 6.799}, "sites": [["Fr", "8j", 0.1586, 0.3492, 0], ["Mg", "4a", 0, 0, 0.25], ["Se", "8j", 0.1792, 0.096, 0]], "relaxed_in": "r²SCAN+rVV10", "starting_structure": "a guess, made by putting other elements into another crystal's structure, with its cell estimated from like compounds, by learned potentials and a fit to DFT's volumes"}, "values": {"refractive_index_at_long_wavelengths": 2.02, "electronic_permittivity": 4.09, "refractive_index_at_589_nm": 2.11, "refractive_index_at_589_nm_by_polarisation": {"along a": 2.11, "along b": 2.1, "along c": 2.13}, "birefringence_at_long_wavelengths": 0.028, "birefringence_at_589_nm": 0.032, "abbe_number": 15, "onset_of_direct_absorption_at_1_per_μm_eV": 3.27, "onset_above_band_gap_eV": 0.47, "onset_of_direct_absorption_at_10_per_μm_eV": 4.15, "direct_absorption_at_589_nm_per_μm": 0, "efficiency_of_an_ideal_solar_cell_0.5_μm_thick_by_direct_absorption_percent": 2.1}, "ground_state": {"method": "r²SCAN+rVV10", "program": "dft", "energy_above_hull_meV_per_atom": 0, "magnetic_order": "none"}, "notes_on_the_results": {"notes": ["Every transition is moved up by 0.42 eV, which makes the least direct gap 3.12 eV, as in HSE06. The band gap in HSE06 is 2.80 eV, and without phonons nothing is absorbed between the two.", "The transition across r²SCAN+rVV10's least direct gap, at Γ, is forbidden or nearly so: its Kane energy 2|p|²/m is under 0.01 eV. The first transition at that point whose mean Kane energy is 1 eV or more lies 0.14 eV higher.", "The polarisations' onsets lie close together: their spread, from where one reaches 1 per μm to where all do, is 0.02 eV.", "Up to 10 eV, the mean ε₂, smoothed by 0.1 eV, has a peak of 5.6 at 5.6 eV.", "Sunlight (AM1.5G) offers 3.1 mA/cm² above the band gap of 2.80 eV, of which a film 500 nm thick on a mirror, with no reflection at its front, absorbs 0.9 by direct transitions. With only the radiative loss of a perfect absorber with that gap, a film's efficiency would be 2.1%. With so indirect a gap a real film also absorbs with a phonon's help, as silicon does, and could be far more efficient.", "Spin–orbit coupling, which is left out, narrows the least direct gap by 0.07 eV, and may move the onsets by as much."]}, "run_times": {"this_property": ["HSE06 single point with band energies (10 atoms, 32 k-points, bands at 3 k-points): 24 s on 32 vCPUs (Intel Xeon).", "r²SCAN+rVV10 single point with independent-particle optics, 2 runs (10 atoms, 48 k-points): 1.7 min (1 k-point for the optics, 26 empty bands) and 12 min (65 empty bands, k·p interpolation between the k-points) on 4 vCPUs (Intel Xeon).", "Together these used 66 vCPU-minutes."]}}